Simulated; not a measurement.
{"subject": "A step of wet etching: the W–O bond of WO₂(OH)–OWO₂OH, attacked in water by HF₂⁻, with 6 further water molecules", "context": "The cluster is a free molecule that stands for one site of WO₃, as on the metal in an oxidising bath, with no lattice to hold it. A metal starts with at most four neighbours here, fewer than it has in many solids, and so may react far more easily than its film. Its levels include its uptake of water, which is taken to be fast, so they aren't like for like with a nonmetal's. It can take up only the case's own few waters, which it shares with any second metal, so it may still have too few. The etchant is met in buffered and dilute HF. Clusters and etchants are crossed systematically, so this needn't be a workable etch, and one step's rate isn't a film's etch rate.", "cluster_smiles": "[O]=[W](=[O])([OH])[O:2][W:1](=[O])(=[O])[OH]", "etchant_smiles": "[F-:3].F", "numbered_atoms": "1 is the centre, 2 leaves it, and 3 or an atom like it attacks. Protons on N, O, S and halogens are free to move, so the names are of the starting forms.", "total_charge": -1, "method": {"search": "A learned potential (OrbMol-v2), with a correction for the solvent that we fitted to DFT, searched at random for the complexes, intermediates and saddles, with protons passing directly or by way of the other molecules. It kept only paths on which the named etchant breaks the named bond, though a water may bind the centre too, and which leave the cluster's other bonds whole. So an attack by another of the molecules, on another bond or on a capping group may be faster. It also left out structures with a further bridge to a metal, which can be much lower. Most of that search ran on a quicker network that we taught to copy the potential, which then refined the lowest. A second search tried more of the waters on each metal, and other ways of sharing them and their protons, at the minima and saddles of the likelier paths, and a third did so again at those that then seemed to decide the barrier. DFT converged those that seemed clearly lower, and ωB97M-V chose among them. B3LYP-D4 binds each of a metal's ligands about 10 kJ/mol more weakly than ωB97M-V. That, and its liking for H₃O⁺, were then allowed for in choosing those forms, the paths and the side wells. All structures are closed shells, so no path by way of radicals, or of the solid's own electrons and holes, was searched.", "structures_and_vibrations": "B3LYP-D4 in PySCF, in a C-PCM continuum of water with SMD's radii (but at least 2 Å for metals), then converged the lowest candidates, followed each saddle downhill to both its ends by relaxations in short steps, and gave the vibrations, by differences of its forces. Its basis is def2-SVP on H to F, and def2-TZVP on heavier atoms without the main groups' f functions, with diffuse functions on N, chalcogens and halogens. Every structure, vibration and energy here is from DFT or beyond. ", "energies": "Final energies are single points by PySCF, in the def2-TZVPD basis with density fitting, in SMD's continuum of water at 25 °C, with SMD18's radii for Br and I and at least 2 Å for each metal. Elements past Kr have def2's scalar-relativistic core potentials, and there is no other relativity, no spin–orbit coupling and no counterpoise correction. The second continuum is C-PCM, with 1.2 times the van der Waals radii (1.32 Å for H, and at least 2.4 Å for metals) and no surface tensions. The values in a vacuum are on the same structures. There most ions with two or more negative charges don't bind their last electrons, which only the basis holds in. CCSD(T) is a composite estimate of its basis limit in a vacuum, with ωB97M-V's solvation energy added: Hartree–Fock in quadruple zeta, MP2's correlation extrapolated from triple and quadruple zeta (both by PySCF), and Psi4's DLPNO-CCSD(T) less its local MP2 in triple zeta, with its normal cut-offs, but for a tight one on pairs and looser ones on triples. The bases are jun-cc-pV(n+d)Z for H, B to F and Al to Cl, cc-pwCVnZ for the d block, and aug-cc-pwCVnZ less its highest diffuse shell for the heavier p block, with core potentials from Cu on. The d block's outer cores and the heavier p block's d shells are correlated, and other cores are frozen. On 14 small reactions of ours, the local approximation was 0.014 eV (0.6% of their mean size) from canonical CCSD(T) on average, and at most 0.04 eV (3%), and bound every complex a little too weakly.", "charges_and_bond_orders": "Charges, Wiberg's bond orders (both in intrinsic atomic orbitals) and frontier levels are ωB97M-V's in SMD. Atoms are numbered by their lines in that point's own structure, and angles are in degrees.", "free_energies": "A free energy adds to each method's energy the zero-point and thermal terms of a rigid rotor and harmonic oscillator, with Grimme's free-rotor entropy for soft modes, at 1 mol/L. Each state is the lowest arrangement that was found for it, with no symmetry number or entropy of conformers, so values are for one bond. Changes of conformer and of hydrogen bonds, the moves of protons away from an intermediate's centre or within the reactants' and products' complexes, and a metal's uptake of water are all taken to be fast.", "barriers_and_rates": "The barrier is the largest rise in free energy along the path, from the separate reactants, their complex, or any intermediate that is reached before that rise's top. B3LYP-D4, with estimated thermal terms, judges which minima off the path are so reached. But where such a minimum seemed deep enough to raise the barrier, and its way in lay within about 30 kJ/mol of that top, ωB97M-V at 25 °C settles it for all methods. Every method's barrier is along the path that is lowest by ωB97M-V, which needn't be its own lowest. Rates are Eyring's, with no tunnelling or recrossing. The continuum is that of pure water at 25 °C at every temperature, which is a rough stand-in for a hot or concentrated bath, and its own entropy is counted in the energy. Bringing molecules together costs a gas's entropy here, so a barrier from the separate reactants probably grows too fast with temperature, by roughly 15 kJ/mol in 100 K, and these rates give no reliable activation energy."}, "known_errors": "These calculations missed their check against measurements, in every method. On 31 measured rates of molecules in water, ωB97M-V's barriers are 13 kJ/mol (17%) off on average, which is over a hundredfold in rate. It orders 49 of 53 clearly different pairs of molecules' rates rightly, but its differences are about as far off as the measured ones are large. Against 19 etch rates of Si, Ge and their compounds, each taken as one site's barrier, it's 27 kJ/mol (30%) off, and orders only 16 of 21 clear pairs rightly, so it doesn't predict selectivities. Its 22 activation energies are 30 kJ/mol (51%) too low on average. No molecule tested an oxidation, fluoride's attack on Si, or any bond of Si or Ge but Si–O, and nothing tested HfO₂, ZrO₂, a low-k film or any III–V compound but AlN. For metals, ωB97M-V's barriers are 15 kJ/mol (29%) too low on average for eight exchanges on dissolved Al and Ga. Against nine etch rates of metals' oxides they are 44 (54%) too low, and order only 8 of 14 clear pairs rightly. In our own tests, three new searches in place of the one, with an earlier and less thorough way of following them up, moved 102 barriers by 4 kJ/mol (6%) on average, 13 of them by over 10, and by at most 26. Converging and vibrating the structures again in a triple-zeta basis on every atom moved 21 smaller cases' barriers by 1.2 kJ/mol (1.4%) on average, and by at most 4. The forces leave out the grid's response. Adding it, on a finer grid, moved 34 structures' free energies by 0.3 kJ/mol on average (0.4% of a typical barrier), and by at most 3.", "separate_reactants": {"about": "The zero of every level is the cluster alone at 1 mol/L, and the etchant together with its waters at 1 mol/L, each in the continuum. Its metal has taken up no more water there, so the other levels include any that it then binds.", "cluster": {"centre": "W6", "centre's_charge": 2.16, "centre's_neighbours": [{"atoms": "W6–O5", "group": "O(W), which leaves", "length_ang": 1.892, "bond_order": 0.8, "charge": -0.81, "hydrogen_bonds_accepted": 0}, {"atoms": "W6–O7", "group": "OH", "length_ang": 1.877, "bond_order": 0.91, "charge": -0.78, "hydrogen_bonds_accepted": 0, "angle_from_the_leaving_atom": 113}, {"atoms": "W6–O8", "group": "O", "length_ang": 1.726, "bond_order": 1.68, "charge": -0.71, "hydrogen_bonds_accepted": 0, "angle_from_the_leaving_atom": 110}, {"atoms": "W6–O9", "group": "O", "length_ang": 1.725, "bond_order": 1.69, "charge": -0.71, "hydrogen_bonds_accepted": 0, "angle_from_the_leaving_atom": 109}], "highest_filled_eV": -11.31, "lowest_empty_eV": 0.129, "imaginary_modes_counted_as_real_per_cm": ["20i"]}, "etchant_with_its_waters": {"molecules": "HF₂⁻ + 6 H₂O", "highest_filled_eV": -11.17}}, "mechanism": "binding first: the metal takes a new group, beside its waters or in place of one, and the bond breaks afterwards", "lowest_path_found": [{"point": "the reactants' complex", "molecules": "W₂H₁₀O₁₁ + HF₂⁻ + 2 H₂O", "free_energy_at_25_C_kJ_per_mol": {"ωB97M-V": -74.3, "PBE0-D3(BJ)": -58.2, "r²SCAN-D4": -77.1, "LC-ωPBE-D3(BJ)": -78.8, "ωB97M-V in C-PCM": -126.2}, "energy_without_thermal_terms_by_ωB97M-V_kJ_per_mol": -157.0, "centre": "W6", "centre's_charge": 2.06, "centre's_neighbours": [{"atoms": "W6–O5", "group": "O(W), which leaves", "length_ang": 1.912, "bond_order": 0.75, "charge": -0.83, "hydrogen_bonds_accepted": 0}, {"atoms": "W6–O7", "group": "OH₂", "length_ang": 2.307, "bond_order": 0.23, "charge": -0.74, "hydrogen_bonds_accepted": 0, "angle_from_the_leaving_atom": 77}, {"atoms": "W6–O8", "group": "OH", "length_ang": 1.948, "bond_order": 0.76, "charge": -0.84, "hydrogen_bonds_accepted": 0, "angle_from_the_leaving_atom": 151}, {"atoms": "W6–O9", "group": "O", "length_ang": 1.739, "bond_order": 1.66, "charge": -0.72, "hydrogen_bonds_accepted": 0, "angle_from_the_leaving_atom": 101}, {"atoms": "W6–O13", "group": "O", "length_ang": 1.753, "bond_order": 1.54, "charge": -0.76, "hydrogen_bonds_accepted": 1, "angle_from_the_leaving_atom": 97}, {"atoms": "W6–O15", "group": "OH₂", "length_ang": 2.321, "bond_order": 0.23, "charge": -0.77, "hydrogen_bonds_accepted": 0, "angle_from_the_leaving_atom": 81}]}, {"point": "saddle 1", "what": "Between the two ends of its descents, W6–F10 forms and H31 moves from F10 to F11.", "unstable_mode_per_cm": "52i", "that_mode_mostly_changes": ["W6–F10"], "free_energy_at_25_C_kJ_per_mol": {"ωB97M-V": -53.5, "PBE0-D3(BJ)": -42.0, "r²SCAN-D4": -60.1, "LC-ωPBE-D3(BJ)": -58.6, "ωB97M-V in C-PCM": -104.0}, "energy_without_thermal_terms_by_ωB97M-V_kJ_per_mol": -128.2, "centre": "W6", "centre's_charge": 2.08, "centre's_neighbours": [{"atoms": "W6–O5", "group": "O(W), which leaves", "length_ang": 1.88, "bond_order": 0.83, "charge": -0.82, "hydrogen_bonds_accepted": 0}, {"atoms": "W6–O7", "group": "OH₂", "length_ang": 2.295, "bond_order": 0.25, "charge": -0.76, "hydrogen_bonds_accepted": 0, "angle_from_the_leaving_atom": 79}, {"atoms": "W6–O8", "group": "OH", "length_ang": 1.929, "bond_order": 0.79, "charge": -0.83, "hydrogen_bonds_accepted": 0, "angle_from_the_leaving_atom": 138}, {"atoms": "W6–O9", "group": "O", "length_ang": 1.748, "bond_order": 1.58, "charge": -0.73, "hydrogen_bonds_accepted": 1, "angle_from_the_leaving_atom": 100}, {"atoms": "W6–F10", "group": "FH", "length_ang": 3.0, "bond_order": 0.04, "charge": -0.58, "hydrogen_bonds_accepted": 1, "angle_from_the_leaving_atom": 70}, {"atoms": "W6–O13", "group": "O", "length_ang": 1.731, "bond_order": 1.66, "charge": -0.72, "hydrogen_bonds_accepted": 0, "angle_from_the_leaving_atom": 106}], "other_changing_bonds": [{"atoms": "F10–H31", "length_ang": 1.083, "bond_order": 0.47}, {"atoms": "F11–H31", "length_ang": 1.215, "bond_order": 0.35}]}, {"point": "intermediate 1", "what": "an intermediate with the bond whole, and a new group other than water on the metal", "molecules": "W₂H₉O₁₀F + F⁻ + 3 H₂O", "free_energy_at_25_C_kJ_per_mol": {"ωB97M-V": -87.0, "PBE0-D3(BJ)": -69.9, "r²SCAN-D4": -93.1, "LC-ωPBE-D3(BJ)": -93.5, "ωB97M-V in C-PCM": -142.7}, "energy_without_thermal_terms_by_ωB97M-V_kJ_per_mol": -166.9, "centre": "W6", "centre's_charge": 2.1, "centre's_neighbours": [{"atoms": "W6–O5", "group": "O(W), which leaves", "length_ang": 1.871, "bond_order": 0.88, "charge": -0.81, "hydrogen_bonds_accepted": 0}, {"atoms": "W6–O7", "group": "O", "length_ang": 1.743, "bond_order": 1.61, "charge": -0.73, "hydrogen_bonds_accepted": 1, "angle_from_the_leaving_atom": 100}, {"atoms": "W6–O8", "group": "O", "length_ang": 1.746, "bond_order": 1.58, "charge": -0.73, "hydrogen_bonds_accepted": 1, "angle_from_the_leaving_atom": 100}, {"atoms": "W6–O9", "group": "OH₂", "length_ang": 2.271, "bond_order": 0.26, "charge": -0.75, "hydrogen_bonds_accepted": 0, "angle_from_the_leaving_atom": 81}, {"atoms": "W6–F11", "group": "F", "length_ang": 1.939, "bond_order": 0.58, "charge": -0.57, "hydrogen_bonds_accepted": 0, "angle_from_the_leaving_atom": 152}, {"atoms": "W6–O16", "group": "OH₂", "length_ang": 2.334, "bond_order": 0.22, "charge": -0.75, "hydrogen_bonds_accepted": 0, "angle_from_the_leaving_atom": 81}]}, {"point": "saddle 2", "what": "Between the two ends of its descents, W6–F10 forms and H18 moves from F10 to O17.", "unstable_mode_per_cm": "86i", "that_mode_mostly_changes": ["W6–F10"], "free_energy_at_25_C_kJ_per_mol": {"ωB97M-V": -63.2, "PBE0-D3(BJ)": -52.5, "r²SCAN-D4": -73.9, "LC-ωPBE-D3(BJ)": -69.7, "ωB97M-V in C-PCM": -116.9}, "energy_without_thermal_terms_by_ωB97M-V_kJ_per_mol": -135.2, "centre": "W6", "centre's_charge": 2.1, "centre's_neighbours": [{"atoms": "W6–O5", "group": "O(W), which leaves", "length_ang": 1.896, "bond_order": 0.79, "charge": -0.82, "hydrogen_bonds_accepted": 0}, {"atoms": "W6–O7", "group": "O", "length_ang": 1.74, "bond_order": 1.59, "charge": -0.73, "hydrogen_bonds_accepted": 1, "angle_from_the_leaving_atom": 103}, {"atoms": "W6–O8", "group": "O", "length_ang": 1.753, "bond_order": 1.55, "charge": -0.74, "hydrogen_bonds_accepted": 1, "angle_from_the_leaving_atom": 97}, {"atoms": "W6–O9", "group": "OH", "length_ang": 1.949, "bond_order": 0.75, "charge": -0.85, "hydrogen_bonds_accepted": 0, "angle_from_the_leaving_atom": 146}, {"atoms": "W6–F10", "group": "FH", "length_ang": 2.971, "bond_order": 0.05, "charge": -0.58, "hydrogen_bonds_accepted": 1, "angle_from_the_leaving_atom": 72}, {"atoms": "W6–F11", "group": "F", "length_ang": 2.063, "bond_order": 0.39, "charge": -0.64, "hydrogen_bonds_accepted": 1, "angle_from_the_leaving_atom": 81}], "other_changing_bonds": [{"atoms": "F10–H18", "length_ang": 1.109, "bond_order": 0.44}, {"atoms": "O17–H18", "length_ang": 1.252, "bond_order": 0.38}]}, {"point": "intermediate 2", "what": "an intermediate with the bond whole, and a new group other than water on the metal", "molecules": "W₂H₇O₉F₂⁻ + 4 H₂O", "free_energy_at_25_C_kJ_per_mol": {"ωB97M-V": -105.8, "PBE0-D3(BJ)": -88.7, "r²SCAN-D4": -110.0, "LC-ωPBE-D3(BJ)": -110.6, "ωB97M-V in C-PCM": -164.4}, "energy_without_thermal_terms_by_ωB97M-V_kJ_per_mol": -191.2, "centre": "W6", "centre's_charge": 2.13, "centre's_neighbours": [{"atoms": "W6–O5", "group": "O(W), which leaves", "length_ang": 1.904, "bond_order": 0.79, "charge": -0.82, "hydrogen_bonds_accepted": 0}, {"atoms": "W6–O7", "group": "O", "length_ang": 1.754, "bond_order": 1.55, "charge": -0.76, "hydrogen_bonds_accepted": 1, "angle_from_the_leaving_atom": 97}, {"atoms": "W6–O8", "group": "O", "length_ang": 1.746, "bond_order": 1.59, "charge": -0.73, "hydrogen_bonds_accepted": 1, "angle_from_the_leaving_atom": 99}, {"atoms": "W6–O9", "group": "OH₂", "length_ang": 2.323, "bond_order": 0.23, "charge": -0.76, "hydrogen_bonds_accepted": 0, "angle_from_the_leaving_atom": 84}, {"atoms": "W6–F10", "group": "F", "length_ang": 2.046, "bond_order": 0.4, "charge": -0.63, "hydrogen_bonds_accepted": 1, "angle_from_the_leaving_atom": 85}, {"atoms": "W6–F11", "group": "F", "length_ang": 1.955, "bond_order": 0.56, "charge": -0.59, "hydrogen_bonds_accepted": 0, "angle_from_the_leaving_atom": 160}]}, {"point": "saddle 3", "what": "Between the two ends of its descents, W6–O5 breaks.", "unstable_mode_per_cm": "36i", "that_mode_mostly_changes": ["O5–W6"], "free_energy_at_25_C_kJ_per_mol": {"ωB97M-V": -56.7, "PBE0-D3(BJ)": -32.3, "r²SCAN-D4": -56.1, "LC-ωPBE-D3(BJ)": -57.5, "ωB97M-V in C-PCM": -98.5}, "energy_without_thermal_terms_by_ωB97M-V_kJ_per_mol": -130.7, "centre": "W6", "centre's_charge": 2.14, "centre's_neighbours": [{"atoms": "W6–O5", "group": "O(W), which leaves", "length_ang": 3.114, "bond_order": 0.04, "charge": -0.75, "hydrogen_bonds_accepted": 2}, {"atoms": "W6–O7", "group": "O", "length_ang": 1.727, "bond_order": 1.69, "charge": -0.71, "hydrogen_bonds_accepted": 0, "angle_from_the_leaving_atom": 176}, {"atoms": "W6–O8", "group": "O", "length_ang": 1.736, "bond_order": 1.66, "charge": -0.73, "hydrogen_bonds_accepted": 0, "angle_from_the_leaving_atom": 76}, {"atoms": "W6–O9", "group": "OH", "length_ang": 1.927, "bond_order": 0.78, "charge": -0.82, "hydrogen_bonds_accepted": 1, "angle_from_the_leaving_atom": 71}, {"atoms": "W6–F10", "group": "F", "length_ang": 1.948, "bond_order": 0.56, "charge": -0.57, "hydrogen_bonds_accepted": 1, "angle_from_the_leaving_atom": 79}, {"atoms": "W6–F11", "group": "F", "length_ang": 2.052, "bond_order": 0.39, "charge": -0.61, "hydrogen_bonds_accepted": 2, "angle_from_the_leaving_atom": 81}]}, {"point": "the products' complex", "molecules": "WH₆O₆ + WH₃O₄F₂⁻ + 3 H₂O", "free_energy_at_25_C_kJ_per_mol": {"ωB97M-V": -82.0, "PBE0-D3(BJ)": -56.1, "r²SCAN-D4": -82.2, "LC-ωPBE-D3(BJ)": -84.2, "ωB97M-V in C-PCM": -122.7}, "energy_without_thermal_terms_by_ωB97M-V_kJ_per_mol": -161.5, "centre": "W6", "centre's_charge": 2.13, "centre's_neighbours": [{"atoms": "W6–O5", "group": "OH(W), which leaves", "length_ang": 5.911, "bond_order": 0, "charge": -0.86, "hydrogen_bonds_accepted": 0}, {"atoms": "W6–O7", "group": "O", "length_ang": 1.753, "bond_order": 1.52, "charge": -0.73, "hydrogen_bonds_accepted": 2}, {"atoms": "W6–O8", "group": "O", "length_ang": 1.738, "bond_order": 1.67, "charge": -0.72, "hydrogen_bonds_accepted": 0}, {"atoms": "W6–O9", "group": "OH", "length_ang": 1.908, "bond_order": 0.83, "charge": -0.81, "hydrogen_bonds_accepted": 1}, {"atoms": "W6–F10", "group": "F", "length_ang": 1.949, "bond_order": 0.57, "charge": -0.58, "hydrogen_bonds_accepted": 0}, {"atoms": "W6–F11", "group": "F", "length_ang": 2.095, "bond_order": 0.34, "charge": -0.63, "hydrogen_bonds_accepted": 2}, {"atoms": "W6–O13", "group": "OH₂", "length_ang": 2.356, "bond_order": 0.2, "charge": -0.73, "hydrogen_bonds_accepted": 0}]}], "barrier": {"at_25_C_kJ_per_mol": {"ωB97M-V": 49.1, "PBE0-D3(BJ)": 56.4, "r²SCAN-D4": 53.9, "LC-ωPBE-D3(BJ)": 53.2, "ωB97M-V in C-PCM": 65.9}, "range_over_the_methods_kJ_per_mol": 16.8, "that_range_as_percent_of_ωB97M-V's_barrier": 34, "by_ωB97M-V_it_runs": "from intermediate 2 to saddle 3", "its_parts_by_ωB97M-V_kJ_per_mol": {"energy_in_a_vacuum": 111.8, "the_continuum": -51.2, "zero_point_energy": -7.5, "thermal_enthalpy": 2.9, "minus_T_times_entropy": -6.8}, "the_same_rise_by_the_structures'_B3LYP-D4_kJ_per_mol": 61.5}, "rates": [{"celsius": 25, "barrier_by_ωB97M-V_kJ_per_mol": 49.1, "log10_of_the_rate_per_second_with_1_mol_per_L_of_etchant": {"ωB97M-V": 4.2, "PBE0-D3(BJ)": 2.9, "r²SCAN-D4": 3.4, "LC-ωPBE-D3(BJ)": 3.5, "ωB97M-V in C-PCM": 1.2}}, {"celsius": 80, "barrier_by_ωB97M-V_kJ_per_mol": 48.3, "log10_of_the_rate_per_second_with_1_mol_per_L_of_etchant": {"ωB97M-V": 5.7, "PBE0-D3(BJ)": 4.6, "r²SCAN-D4": 5.0, "LC-ωPBE-D3(BJ)": 5.1, "ωB97M-V in C-PCM": 3.2}}], "another_path": {"mechanism": "binding first: the metal takes a new group, beside its waters or in place of one, and the bond breaks afterwards", "points": ["the reactants' complex", "saddle 1", "intermediate 1", "saddle 2", "intermediate 2", {"point": "saddle 4", "what": "Between the two ends of its descents, H25 moves from O16 to O5.", "unstable_mode_per_cm": "878i", "that_mode_mostly_changes": ["O5–H25", "O16–H25"], "free_energy_at_25_C_kJ_per_mol": {"ωB97M-V": -67.9, "PBE0-D3(BJ)": -49.1, "r²SCAN-D4": -76.9, "LC-ωPBE-D3(BJ)": -75.4, "ωB97M-V in C-PCM": -113.8}, "energy_without_thermal_terms_by_ωB97M-V_kJ_per_mol": -142.4, "centre": "W6", "centre's_charge": 2.12, "centre's_neighbours": [{"atoms": "W6–O5", "group": "OH(W), which leaves", "length_ang": 2.22, "bond_order": 0.31, "charge": -0.88, "hydrogen_bonds_accepted": 0}, {"atoms": "W6–O7", "group": "OH", "length_ang": 1.996, "bond_order": 0.61, "charge": -0.82, "hydrogen_bonds_accepted": 2, "angle_from_the_leaving_atom": 80}, {"atoms": "W6–O8", "group": "O", "length_ang": 1.739, "bond_order": 1.67, "charge": -0.72, "hydrogen_bonds_accepted": 0, "angle_from_the_leaving_atom": 169}, {"atoms": "W6–O9", "group": "O", "length_ang": 1.741, "bond_order": 1.64, "charge": -0.74, "hydrogen_bonds_accepted": 0, "angle_from_the_leaving_atom": 89}, {"atoms": "W6–F10", "group": "F", "length_ang": 2.094, "bond_order": 0.34, "charge": -0.64, "hydrogen_bonds_accepted": 1, "angle_from_the_leaving_atom": 80}, {"atoms": "W6–F11", "group": "F", "length_ang": 1.948, "bond_order": 0.57, "charge": -0.59, "hydrogen_bonds_accepted": 0, "angle_from_the_leaving_atom": 83}], "other_changing_bonds": [{"atoms": "O5–H25", "length_ang": 1.209, "bond_order": 0.42}, {"atoms": "O16–H25", "length_ang": 1.222, "bond_order": 0.41}]}, {"point": "intermediate 3", "what": "an intermediate with the bond whole, and a new group other than water on the metal", "molecules": "W₂H₇O₉F₂⁻ + 4 H₂O", "free_energy_at_25_C_kJ_per_mol": {"ωB97M-V": -87.2, "PBE0-D3(BJ)": -59.1, "r²SCAN-D4": -83.1, "LC-ωPBE-D3(BJ)": -88.6, "ωB97M-V in C-PCM": -132.7}, "energy_without_thermal_terms_by_ωB97M-V_kJ_per_mol": -173.2, "centre": "W6", "centre's_charge": 2.13, "centre's_neighbours": [{"atoms": "W6–O5", "group": "OH(W), which leaves", "length_ang": 2.307, "bond_order": 0.23, "charge": -0.82, "hydrogen_bonds_accepted": 0}, {"atoms": "W6–O7", "group": "OH", "length_ang": 1.952, "bond_order": 0.72, "charge": -0.81, "hydrogen_bonds_accepted": 1, "angle_from_the_leaving_atom": 83}, {"atoms": "W6–O8", "group": "O", "length_ang": 1.735, "bond_order": 1.67, "charge": -0.72, "hydrogen_bonds_accepted": 0, "angle_from_the_leaving_atom": 169}, {"atoms": "W6–O9", "group": "O", "length_ang": 1.754, "bond_order": 1.56, "charge": -0.73, "hydrogen_bonds_accepted": 1, "angle_from_the_leaving_atom": 86}, {"atoms": "W6–F10", "group": "F", "length_ang": 2.034, "bond_order": 0.42, "charge": -0.64, "hydrogen_bonds_accepted": 1, "angle_from_the_leaving_atom": 76}, {"atoms": "W6–F11", "group": "F", "length_ang": 1.961, "bond_order": 0.54, "charge": -0.58, "hydrogen_bonds_accepted": 1, "angle_from_the_leaving_atom": 78}]}, {"point": "saddle 5", "what": "Between the two ends of its descents, W6–O5 breaks.", "unstable_mode_per_cm": "36i", "that_mode_mostly_changes": ["O5–W6"], "free_energy_at_25_C_kJ_per_mol": {"ωB97M-V": -52.0, "PBE0-D3(BJ)": -35.9, "r²SCAN-D4": -55.1, "LC-ωPBE-D3(BJ)": -54.3, "ωB97M-V in C-PCM": -100.4}, "energy_without_thermal_terms_by_ωB97M-V_kJ_per_mol": -135.3, "centre": "W6", "centre's_charge": 2.17, "centre's_neighbours": [{"atoms": "W6–O5", "group": "OH(W), which leaves", "length_ang": 3.379, "bond_order": 0, "charge": -0.85, "hydrogen_bonds_accepted": 0}, {"atoms": "W6–O7", "group": "O", "length_ang": 1.725, "bond_order": 1.7, "charge": -0.7, "hydrogen_bonds_accepted": 0, "angle_from_the_leaving_atom": 173}, {"atoms": "W6–O8", "group": "O", "length_ang": 1.754, "bond_order": 1.53, "charge": -0.76, "hydrogen_bonds_accepted": 1, "angle_from_the_leaving_atom": 79}, {"atoms": "W6–O9", "group": "OH", "length_ang": 1.908, "bond_order": 0.83, "charge": -0.82, "hydrogen_bonds_accepted": 1, "angle_from_the_leaving_atom": 75}, {"atoms": "W6–F10", "group": "F", "length_ang": 1.955, "bond_order": 0.56, "charge": -0.59, "hydrogen_bonds_accepted": 0, "angle_from_the_leaving_atom": 84}, {"atoms": "W6–F11", "group": "F", "length_ang": 2.005, "bond_order": 0.46, "charge": -0.6, "hydrogen_bonds_accepted": 1, "angle_from_the_leaving_atom": 65}]}, "the products' complex"], "barrier_at_25_C_kJ_per_mol": {"ωB97M-V": 53.9, "PBE0-D3(BJ)": 52.8, "r²SCAN-D4": 54.8, "LC-ωPBE-D3(BJ)": 56.3, "ωB97M-V in C-PCM": 64.0}}, "net_reaction": {"about": "That bond's reaction with the neutral reagent, between separate molecules in the continuum with no explicit water, each at 1 mol/L but for water, which is pure. Against eight measured equilibria, ωB97M-V's net reactions are 28 kJ/mol (109%) too favourable for the four in which HF replaces a borate's OH, and 6 (47%) off on average for the rest. Against the NBS tables (Wagman et al., J. Phys. Chem. Ref. Data 11, Suppl. 2, 1982), ωB97M-V in SMD hydrates a lone HF 14 kJ/mol (43%) too weakly, and a water 4 kJ/mol (16%) too strongly, which by itself makes the side with HF too high.", "smiles": "F + [O]=[W](=[O])([OH])[O][W](=[O])(=[O])[OH] >> [O]=[W](=[O])([OH])[F] + [O]=[W](=[O])([OH])[OH]", "free_energy_at_25_C_kJ_per_mol": {"ωB97M-V": -12.1, "PBE0-D3(BJ)": -7.8, "r²SCAN-D4": -14.9, "LC-ωPBE-D3(BJ)": -10.4, "CCSD(T)": 1.3, "ωB97M-V in C-PCM": -11.5}, "energy_without_thermal_terms_by_ωB97M-V_kJ_per_mol": -3.3}, "starts_in_the_search": 8727, "series": ["MO₂(OH)–OMO₂OH, in which what changes is the element M", "WO₂(OH)–OWO₂OH with each etchant"], "structures_ang": {"the separate cluster": ["O -0.228 2.588 -0.839", "W -0.956 1.049 -1.123", "O -0.570 0.574 -2.736", "O -2.811 1.260 -0.918", "O -0.239 -0.227 0.076", "W 1.154 -0.671 1.278", "O 2.332 -1.953 0.576", "O 2.083 0.738 1.639", "O 0.449 -1.233 2.748", "H -3.438 0.774 -1.482", "H 2.223 -2.899 0.780"], "the reactants' complex": ["O -0.124 1.660 3.430", "W 0.411 1.628 1.559", "O 2.125 1.339 1.791", "O 0.300 3.330 1.216", "O 0.252 0.983 -0.236", "W -0.614 0.982 -1.940", "O 1.499 0.205 -2.442", "O -0.923 0.199 -3.697", "O -0.183 2.566 -2.515", "F -2.509 -0.981 2.137", "F -2.903 -1.920 0.068", "O -1.898 1.468 1.391", "O -2.253 1.186 -1.352", "O 0.120 -0.637 2.016", "O -0.792 -1.279 -1.449", "O 3.118 -0.190 -0.313", "O 1.273 -2.144 0.067", "H 1.552 -0.590 -2.995", "H -1.133 -0.749 -3.699", "H 2.127 0.074 -1.682", "H -2.172 1.464 0.444", "H -0.978 2.064 3.650", "H 2.899 0.392 0.451", "H -2.242 0.608 1.747", "H -0.828 -0.895 2.120", "H 0.505 -1.244 1.336", "H -0.023 -1.648 -0.945", "H -1.591 -1.499 -0.913", "H 2.084 -1.603 -0.087", "H 4.084 -0.212 -0.379", "H -2.741 -1.496 1.029", "H 1.559 -3.061 0.194"], "saddle 1": ["O 1.212 2.100 1.363", "W 1.382 0.387 1.076", "O 1.867 -0.202 2.859", "O 2.976 0.232 0.377", "O 0.349 0.271 -0.542", "W -0.713 0.449 -2.084", "O 0.270 -1.589 -2.467", "O -2.091 -0.553 -2.988", "O -1.785 1.723 -1.554", "F -2.192 -1.125 -0.002", "F -0.865 -2.938 -0.467", "O 1.151 -1.916 0.882", "O 0.299 1.184 -3.281", "O 2.894 -1.364 -1.969", "O -1.098 3.446 0.550", "O -0.693 -0.018 1.942", "O -2.096 2.108 2.710", "H -0.090 -2.245 -1.822", "H -1.809 -1.356 -3.456", "H 1.253 -1.535 -2.287", "H 1.191 -2.368 1.739", "H -1.773 2.549 3.511", "H -1.181 0.783 2.292", "H 0.398 -2.326 0.383", "H 3.335 -0.871 -2.678", "H 2.995 -0.803 -1.169", "H -0.216 3.077 0.768", "H -1.397 2.903 -0.211", "H 1.156 -0.266 3.516", "H -1.291 -0.421 1.270", "H -1.612 -2.013 -0.221", "H -1.825 2.698 1.960"], "intermediate 1": ["O -1.596 0.417 -2.157", "W -0.148 -0.293 -1.480", "O 1.061 -0.012 -2.919", "O -0.475 -2.018 -1.612", "O -0.622 -0.188 0.406", "W -0.546 -0.895 2.137", "O 1.174 -1.147 2.271", "O -0.821 0.559 3.064", "O -2.773 -1.135 1.761", "F 3.525 0.007 -2.187", "F -1.090 -2.184 3.479", "O 0.598 1.754 -0.899", "O -0.051 2.800 1.510", "O 3.131 2.424 -1.409", "O 1.857 -0.895 -0.506", "O -0.697 -2.894 0.941", "O -3.781 -0.298 -0.535", "H -4.354 0.474 -0.412", "H -3.154 -2.012 1.925", "H 3.208 3.030 -2.161", "H 0.377 2.103 0.005", "H 1.537 2.031 -1.102", "H -0.607 -2.741 -0.035", "H 0.707 3.229 1.937", "H 3.394 1.524 -1.760", "H -0.013 -3.542 1.175", "H 2.055 0.000 -2.769", "H 2.666 -0.550 -0.987", "H -0.311 2.079 2.122", "H 1.959 -0.815 0.460", "H -3.070 0.002 -1.144", "H -3.143 -0.815 0.882"], "saddle 2": ["O -2.823 -0.375 0.156", "W -1.437 -0.797 -0.820", "O -2.207 -0.783 -2.604", "O -1.342 -2.545 -0.709", "O -0.075 -0.347 0.446", "W 1.392 0.083 1.566", "O 0.672 1.053 2.818", "O 2.159 1.237 0.491", "O 3.123 -0.496 2.252", "F 2.390 -1.748 -0.551", "F 0.941 -1.777 2.337", "O -2.204 1.187 2.468", "O -1.197 1.381 -1.382", "O 1.274 2.322 -1.850", "O 0.484 -0.786 -2.133", "O -1.992 3.090 0.511", "O 1.003 -3.448 0.308", "H 1.774 -2.597 -0.190", "H 3.083 -1.277 2.826", "H 1.710 1.866 -2.586", "H -1.254 1.058 2.662", "H -2.414 0.524 1.779", "H -1.262 3.691 0.724", "H -0.279 1.684 -1.626", "H 1.698 1.953 -1.038", "H -2.075 2.495 1.300", "H -2.351 0.095 -2.991", "H 0.412 -1.322 -2.938", "H -1.505 2.021 -0.676", "H 1.276 -1.112 -1.641", "H 0.900 -3.058 1.211", "H 0.125 -3.273 -0.123"], "intermediate 2": ["O -2.415 1.096 -0.811", "W -1.126 0.046 -1.335", "O -1.426 0.319 -3.242", "O -1.789 -1.563 -1.156", "O -0.013 0.076 0.221", "W 0.734 0.318 1.955", "O -0.663 1.075 2.698", "O 1.784 1.671 1.612", "O -0.355 -1.678 2.432", "F 2.071 -1.128 1.401", "F 1.526 -0.126 3.687", "O 0.261 1.821 -1.786", "O -2.024 3.007 1.210", "O 1.852 -2.732 -0.649", "O 0.748 -0.940 -2.265", "O -0.594 -3.437 0.459", "O 0.441 3.623 0.122", "H -0.458 3.529 0.523", "H -0.440 -2.362 1.700", "H 2.668 -3.193 -0.896", "H 0.027 2.272 -2.612", "H 0.340 2.535 -1.076", "H -1.122 -2.873 -0.150", "H -2.286 2.417 0.471", "H 2.067 -2.170 0.135", "H 0.302 -3.414 0.056", "H -0.883 -0.211 -3.846", "H 1.200 -1.629 -1.696", "H -1.255 -1.533 2.766", "H 1.434 -0.295 -2.501", "H 1.015 3.097 0.719", "H -1.620 2.384 1.854"], "saddle 3": ["O 1.040 -2.705 0.915", "W 1.461 -0.971 0.136", "O -0.839 -1.162 -0.256", "O 3.186 -1.122 0.216", "O 1.039 0.066 1.498", "W -0.976 2.427 1.247", "O -2.183 3.658 1.131", "O -0.502 2.437 2.918", "O -1.964 0.774 1.321", "F 0.681 3.284 0.688", "F -0.853 1.920 -0.737", "O 1.376 -2.263 -1.738", "O 0.184 -1.254 -3.868", "O -1.800 0.089 -2.528", "O 2.872 2.086 2.170", "O 1.323 0.355 -1.255", "O -0.951 -0.780 3.262", "H -0.118 -0.557 2.790", "H -1.309 -0.501 0.312", "H 2.366 2.781 1.717", "H 0.106 -2.965 0.916", "H 0.915 -1.905 -2.557", "H -0.219 -1.920 -4.446", "H -0.570 -0.744 -3.492", "H 2.309 1.297 2.025", "H -1.142 -0.933 -1.164", "H -1.790 0.242 2.144", "H 0.545 0.947 -1.198", "H -2.752 0.071 -2.708", "H 1.058 -3.168 -1.601", "H -1.634 0.896 -1.998", "H -0.859 -0.379 4.139"], "the products' complex": ["O 2.957 2.121 -1.286", "W 1.424 1.425 -1.724", "O 1.698 -0.285 -0.799", "O 1.625 0.888 -3.369", "O 0.441 3.066 -2.112", "W -1.489 -1.401 1.244", "O -2.271 -0.108 0.356", "O -2.551 -2.759 1.026", "O -0.158 -1.963 -0.001", "F -2.143 -0.959 3.026", "F 0.035 -0.143 1.941", "O -2.070 2.675 0.413", "O -0.217 -2.810 2.639", "O -0.712 0.542 -1.953", "O 2.716 -0.468 1.725", "O -0.850 -2.063 -2.694", "O 0.502 1.906 0.300", "H 0.409 1.139 0.914", "H 0.548 -1.306 -0.293", "H 3.173 0.308 2.085", "H -2.423 3.029 -0.418", "H -2.329 1.727 0.415", "H -0.368 -2.695 3.593", "H 0.744 -2.727 2.517", "H -0.725 -0.367 -2.353", "H -0.091 -2.395 -3.198", "H 2.221 -0.266 0.041", "H 1.781 -0.367 2.006", "H -0.643 -2.273 -1.756", "H 0.412 3.760 -1.437", "H -1.239 0.451 -1.132", "H -0.406 2.316 0.283"], "saddle 4": ["O -0.150 -1.552 3.252", "W -0.401 -0.469 1.656", "O 0.826 0.754 1.895", "O -1.865 0.307 2.206", "O -0.595 -0.247 -0.268", "W -0.259 -1.093 -2.294", "O 1.570 -1.313 -1.524", "O 0.032 -2.053 -3.714", "O -0.061 0.527 -2.901", "F -0.718 -2.838 -1.231", "F -2.205 -1.042 -2.367", "O 1.293 -1.892 1.004", "O 1.147 3.163 -1.274", "O -1.586 -2.344 1.084", "O -2.100 2.985 1.690", "O -1.195 2.074 -0.668", "O 2.553 1.039 -0.330", "H 2.287 0.240 -0.835", "H 0.646 -2.101 3.327", "H -1.455 -3.086 1.695", "H 1.088 -2.836 1.095", "H 1.502 -1.749 0.034", "H 1.724 2.401 -1.002", "H 1.253 3.234 -2.235", "H -0.901 0.906 -0.465", "H -0.342 2.539 -0.922", "H -1.432 3.490 2.180", "H -1.505 2.483 0.188", "H -2.057 2.074 2.064", "H 2.162 -1.898 -2.022", "H -1.302 -2.656 0.175", "H 2.047 0.956 0.507"], "intermediate 3": ["O 1.011 -1.100 3.320", "W -0.068 -0.673 1.780", "O -1.000 0.679 2.362", "O -1.159 -2.016 1.863", "O -0.312 -0.178 -0.160", "W -0.716 -1.182 -2.197", "O -0.420 -2.819 -1.175", "O -1.324 -1.825 -3.690", "O 0.991 -0.946 -2.527", "F -2.531 -1.180 -1.278", "F -1.211 0.683 -2.547", "O 1.358 -2.148 0.741", "O 2.933 -0.468 -0.691", "O 0.742 3.124 0.813", "O -1.536 2.722 -0.659", "O -3.262 0.854 0.493", "O 1.712 0.729 1.431", "H 2.269 0.435 0.670", "H 1.698 -0.459 3.565", "H -0.077 3.004 0.267", "H 0.812 -2.567 0.027", "H 2.098 -1.698 0.264", "H 3.838 -0.538 -1.029", "H 2.323 -0.564 -1.465", "H -3.021 0.113 -0.103", "H -1.386 2.270 -1.509", "H -2.220 2.159 -0.223", "H -0.388 0.784 -0.265", "H -2.665 0.748 1.257", "H -1.207 -3.232 -0.785", "H 1.342 3.648 0.261", "H 1.378 1.643 1.187"], "saddle 5": ["O 2.751 -1.375 0.470", "W 2.064 -0.239 -0.652", "O -0.043 -1.097 0.030", "O 3.437 0.554 -1.367", "O 1.490 1.134 0.576", "W -1.577 2.507 0.935", "O -3.177 3.154 0.923", "O -1.304 1.838 2.533", "O -1.882 0.850 0.040", "F -0.569 4.110 1.420", "F -0.621 2.983 -0.762", "O -0.776 -2.621 -2.095", "O 0.138 -2.070 2.494", "O 0.661 0.980 -1.980", "O -1.734 -0.060 -2.690", "O 1.672 -1.512 -2.124", "O 0.915 0.446 3.160", "H 0.093 0.994 3.098", "H -1.187 0.136 0.094", "H -0.005 -1.518 0.938", "H -0.877 -3.582 -2.157", "H 0.178 -2.416 -2.267", "H -0.726 -2.260 2.891", "H 0.428 -1.216 2.898", "H -2.065 0.274 -1.832", "H -0.427 -1.767 -0.584", "H -1.602 -1.021 -2.548", "H 1.814 -1.153 -3.014", "H 0.296 1.775 -1.529", "H 1.413 0.780 3.921", "H -0.146 0.519 -2.339", "H 1.368 0.871 1.520"]}, "run_times": ["search by a learned potential (OrbMol-v2) plus a model of solvation (32 atoms): 764 s on 32 vCPUs (Intel Xeon).", "convergence of saddles, with the descents to their ends, by B3LYP-D4 in C-PCM water, in PySCF, 10 runs (32 atoms): 649 to 2,010 s each on 16 vCPUs (AMD EPYC, Intel Xeon).", "relaxation of the lowest candidates by B3LYP-D4 in C-PCM water, in PySCF, 12 runs (32 atoms): 325 to 1,267 s each on 16 vCPUs (AMD EPYC, Intel Xeon).", "search by a learned potential (OrbMol-v2) plus a model of solvation, 5 runs (11 to 32 atoms): 97 to 2,703 s each on 16 vCPUs (AMD EPYC, Intel Xeon).", "vibrations by B3LYP-D4 in C-PCM water, in PySCF, 11 runs (32 atoms): 1,241 to 2,257 s each on 32 vCPUs (AMD EPYC).", "def2-TZVPD single points in PySCF, in four functionals in SMD water, and in ωB97M-V also in C-PCM and a vacuum, 20 runs (32 atoms): 1,517 to 2,771 s each on 8 vCPUs (AMD EPYC, Intel Xeon).", "relaxation of the lowest candidates by B3LYP-D4 in C-PCM water, in PySCF (11 atoms): 675 s on 8 vCPUs (Intel Xeon).", "vibrations by B3LYP-D4 in C-PCM water, in PySCF, 3 runs (11 to 21 atoms): 156 to 367 s each on 16 vCPUs (AMD EPYC, Intel Xeon).", "relaxation of the lowest candidates by B3LYP-D4 in C-PCM water, in PySCF, 5 runs (2 to 21 atoms): 12 to 281 s each on 4 vCPUs (AMD EPYC).", "def2-TZVPD single points in PySCF, in four functionals in SMD water, and in ωB97M-V also in C-PCM and a vacuum, 6 runs (2 to 21 atoms): 11 to 511 s each on 4 vCPUs (AMD EPYC).", "search by a learned potential (OrbMol-v2) plus a model of solvation, 3 runs (2 to 7 atoms): 11 to 144 s each on 4 vCPUs (AMD EPYC).", "vibrations by B3LYP-D4 in C-PCM water, in PySCF, 3 runs (2 to 7 atoms): 7 to 67 s each on 4 vCPUs (AMD EPYC)."]}